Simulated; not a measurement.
{"formula": "WRhIr", "space_group": "P2_1/m", "property": "relaxed structure and formation energy", "method": {"name": "r²SCAN", "program": "dft", "known_error": "On alloys and other crystals with few anions or none in our tests, it missed measured formation enthalpies by 0.05 eV per atom and volumes by 1.5% on average. Its competing phases and elements may have used any of our builds. Put on one zero, their energies agreed within 0.13 meV per atom in nine of ten, but about one magnetic run in fifty ended in another state."}, "notes": ["A learned potential took the relaxation's first steps, and DFT finished it. No distortion of lower symmetry was looked for, except any that an order of spins or orbitals brings, so the crystal may be unstable against one.", "The values with spin–orbit coupling rest on a further run, with no atom moved. All the others leave it out.", "The hull is built from a list of measured and predicted phases of these elements, in the same method. Most of those were relaxed by a learned potential and then loosely by DFT, which in a few left the potential's cell as it was.", "In our tests the cohesive energies of 22 transition metals missed by 0.4 eV per atom on average, and a compound carries its elements' errors in proportion.", "The states at the Fermi level are averaged over about 0.1 eV.", "The formation energy is relative to bcc W, fcc Rh and fcc Ir.", "Our list of phases has no other structure of this formula, so none was compared."], "values": {"formation_energy_eV_per_atom": -0.274, "energy_above_hull_meV_per_atom": 41, "cohesive_energy_eV_per_atom": 7.12, "band_gap_eV": 0.0, "states_at_fermi_level_per_eV_per_atom": 0.6, "unenhanced_sommerfeld_coefficient_mJ_per_K2_per_mol_of_atoms": 1.41, "density_g_per_cm3": 18.34, "volume_Å3_per_atom": 14.45, "magnetic_order": "none", "formation_energy_with_spin_orbit_eV_per_atom": -0.272, "band_gap_with_spin_orbit_eV": 0.0, "states_at_fermi_level_with_spin_orbit_per_eV_per_atom": 0.58, "dimensions_of_bonding": 3, "is_polar": false, "nearest_neighbours_Å": {"Rh–Rh": 2.67, "W–Ir": 2.69}, "neighbours": {"W": "5 Ir at 2.69 to 2.85 Å, 5 Rh at 2.72 to 2.83 Å and 2 W at 2.75 Å [anticuboctahedron]", "Rh": "2 Rh at 2.67 Å, 5 Ir at 2.69 to 2.80 Å and 5 W at 2.72 to 2.83 Å [anticuboctahedron]", "Ir": "5 W at 2.69 to 2.85 Å, 5 Rh at 2.69 to 2.80 Å and 2 Ir at 2.70 Å [anticuboctahedron]"}, "lowest_mixture_of_other_formulas": [{"formula": "WIr2", "space_group": "Pnma", "share_of_atoms": 0.5, "formation_energy_eV_per_atom": -0.367, "structure_is_from": "Alexandria"}, {"formula": "WRh2", "space_group": "Pnma", "share_of_atoms": 0.5, "formation_energy_eV_per_atom": -0.264, "structure_is_from": "Alexandria"}], "energy_above_that_mixture_meV_per_atom": 41}, "structure": {"cell": {"a": 4.772, "b": 4.353, "c": 4.794, "beta": 119.45}, "sites": [["W", "2e", 0.1718, 0.25, 0.1773], ["Rh", "2e", 0.4916, 0.25, 0.8353], ["Ir", "2e", 0.8308, 0.25, 0.4955]], "relaxed_in": "r²SCAN", "before_relaxation": {"source": "a calculated one from the Alexandria database", "space_group": "P2_1/m", "cell": {"a": 4.817, "b": 4.39, "c": 4.83, "beta": 119.53}, "sites": [["W", "2e", 0.172, 0.25, 0.1767], ["Rh", "2e", 0.4933, 0.25, 0.835], ["Ir", "2e", 0.8321, 0.25, 0.4963]]}}, "notes_on_the_results": {"notes": ["No lower state came from starting with parallel or opposed spins."]}, "run_times": {"relaxation_and_ground_state": ["The learned potential PET-MAD, first guess at the structure, which DFT may not use (6 atoms): 10 s on 4 vCPUs (AMD EPYC).", "r²SCAN single point, 8 runs (6 atoms): from 17 s (360 k-points, light settings) to 46 s (960 k-points) on 4 vCPUs (Intel Xeon), summing to 3.8 min.", "r²SCAN single point, 4 runs (12 atoms, spin-polarised, light settings): from 13 s (224 k-points) to 21 s (180 k-points) on 16 vCPUs, summing to 65 s.", "r²SCAN relaxation, 2 runs (6 atoms): 7 s (432 k-points, 6 steps) and 24 s (960 k-points, 5 steps) on 16 vCPUs.", "r²SCAN single point with band energies (6 atoms, 512 k-points, bands at 674 k-points): 15 s on 16 vCPUs (Intel Xeon).", "r²SCAN single point with density of states (6 atoms, 216 k-points, 1,728-point k-mesh for the density of states): 12 s on 16 vCPUs (Intel Xeon).", "r²SCAN+SOC single point with density of states (6 atoms, 216 k-points, 1,728-point k-mesh for the density of states): 42 s on 16 vCPUs (Intel Xeon).", "Together these used 60 vCPU-minutes."]}}